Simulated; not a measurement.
{"formula": "La4Mn2As5", "space_group": "P-3m1", "property": "relaxed structure and formation energy", "method": {"name": "r²SCAN+rVV10", "program": "dft"}, "notes": ["A learned potential took the relaxation's first steps, and DFT finished it. No distortion of lower symmetry was looked for, except any that an order of spins or orbitals brings, so the crystal may be unstable against one.", "The hull is built from a list of measured and predicted phases of these elements, in the same method. Most of those were relaxed by a learned potential and then loosely by DFT, which in a few left the potential's cell as it was.", "In our tests the cohesive energies of 22 transition metals missed by 0.4 eV per atom on average, and a compound carries its elements' errors in proportion.", "The states at the Fermi level are averaged over about 0.1 eV.", "A label such as La1 counts that element's sites, in the structure's order.", "Our list of phases has no other structure of this formula, so none was compared.", "r²SCAN+rVV10 can give a metal moments that are too large, or that the real one lacks, and can choose the wrong order."], "values": {"formation_energy_eV_per_atom": -1.452, "energy_above_hull_meV_per_atom": 0, "cohesive_energy_eV_per_atom": 5.01, "band_gap_eV": 0.0, "states_at_fermi_level_per_eV_per_atom": 0.3, "unenhanced_sommerfeld_coefficient_mJ_per_K2_per_mol_of_atoms": 0.71, "density_g_per_cm3": 6.03, "volume_Å3_per_atom": 26.03, "magnetic_order": "antiferromagnetic", "kind_of_order_is_decided_in_this_method": true, "net_moment_μB_per_formula_unit": 0.0, "dimensions_of_bonding": 3, "is_polar": false, "nearest_neighbours_Å": {"Mn–As": 2.51, "La–As": 3.02}, "neighbours": {"La1": "6 As (3 at 3.02 and 3 at 3.14 Å) [LaAs₆ octahedron]", "La2": "6 As (3 at 3.06 and 3 at 3.09 Å) [LaAs₆ octahedron]", "Mn": "4 As (1 at 2.51 and 3 at 2.61 Å) and 3 Mn at 3.03 Å [MnAs₄ tetrahedron]", "As1": "6 La at 3.06 Å", "As2": "4 Mn (1 at 2.51 and 3 at 2.61 Å) and 3 La at 3.14 Å", "As3": "6 La (3 at 3.02 and 3 at 3.09 Å)"}, "shortest_distances_of_other_pairs_Å": {"La–Mn": 3.68}, "lowest_mixture_of_other_formulas": [{"formula": "LaAs", "space_group": "Fm-3m", "share_of_atoms": 0.545, "formation_energy_eV_per_atom": -1.834, "structure_is_from": "the Materials Project"}, {"formula": "LaMn2As2", "space_group": "P-3m1", "share_of_atoms": 0.455, "formation_energy_eV_per_atom": -0.995, "structure_is_from": "our own calculations"}], "energy_above_that_mixture_meV_per_atom": 0}, "structure": {"cell": {"a": 4.313, "c": 17.774}, "sites": [["La", "2c", 0, 0, 0.2995], ["La", "2d", "1/3", "2/3", 0.1], ["Mn", "2d", "1/3", "2/3", 0.5484], ["As", "1a", 0, 0, 0], ["As", "2d", "1/3", "2/3", 0.4073], ["As", "2d", "1/3", "2/3", 0.7971]], "relaxed_in": "r²SCAN+rVV10", "before_relaxation": {"source": "a calculated one from the Open Quantum Materials Database", "space_group": "P-3m1", "cell": {"a": 4.324, "c": 17.758}, "sites": [["La", "2c", 0, 0, 0.3026], ["La", "2d", "1/3", "2/3", 0.1008], ["Mn", "2d", "1/3", "2/3", 0.5528], ["As", "1a", 0, 0, 0], ["As", "2d", "1/3", "2/3", 0.408], ["As", "2d", "1/3", "2/3", 0.7968]]}}, "notes_on_the_results": {"notes": ["Through its 6 As, La1 shares edges with 9 La and 3 Mn, and corners with 3 La (La–As–La 178°) and 6 Mn. Through its 6 As, La2 shares edges with 12 La, and corners with 6 La (La–As–La 178 to 180°). Through its 4 As, Mn shares edges with 3 La and 3 Mn, and corners with 6 La and 6 Mn (Mn–As–Mn 111°).", "The formation energy is relative to double hcp La, antiferromagnetic δ-Mn (lower in r²SCAN+rVV10 than its usual form) and grey As.", "Its electrons could fill whole bands, but these overlap the next by at least 1.31 eV."], "on_the_method": {"known_error": "On compounds with a large volume per atom in our tests, it missed measured formation enthalpies by 0.06 eV per atom and volumes by 1.7% on average. Its competing phases and elements may have used any of our builds. Put on one zero, their energies agreed within 0.13 meV per atom in nine of ten, but about one magnetic run in fifty ended in another state."}}, "run_times": {"relaxation_and_ground_state": ["The learned potential PET-OMat, first guess at the structure, which DFT may not use (11 atoms): 9 s on 4 vCPUs (AMD EPYC).", "r²SCAN+rVV10 single point, 2 runs (11 atoms, spin-polarised): 21 s (36 k-points) and 28 s (128 k-points, light settings) on 4 vCPUs (Intel Xeon).", "r²SCAN+rVV10 single point, 12 runs (spin-polarised): from 9 s (11 atoms, 144 k-points, light settings) to 58 s (44 atoms, 32 k-points, light settings) on 16 vCPUs, summing to 5.4 min.", "r²SCAN+rVV10 relaxation, 3 runs (spin-polarised, 5 steps): from 13 s (11 atoms, 225 k-points) to 60 s (22 atoms, 144 k-points) on 16 vCPUs, summing to 2.1 min.", "r²SCAN+rVV10 single point with band energies (11 atoms, 450 k-points, bands at 111 k-points, spin-polarised): 72 s on 16 vCPUs (Intel Xeon).", "Together these used 2.4 vCPU-hours."]}}